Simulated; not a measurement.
{"formula": "Sr3Co2O6", "space_group": "C2/c", "property": "phonon spectrum", "method": {"name": "harmonic phonons by finite displacements in r²SCAN+U", "program": "Our DFT code for the forces and phonopy 4.13 for the interpolation, with our own scripts for the force constants and sums", "known_error": "In our tests of r²SCAN, 11 of 136 crystals with a measured structure had an imaginary mode, and in 7 crystals whose lowest mode was at 20i to 73i cm⁻¹, VASP's lay within 9 cm⁻¹ of it."}, "notes": ["The force constants are from frozen waves at 8 distinct wavevectors, on a superlattice that is at least 13 Å across.", "Its magnetic state has less symmetry than its space group, as has any distortion that comes with it, which can split modes, and where it makes two kinds of one named point, the softer is listed.", "The LO–TO splitting is from Born charges and ε∞ found by perturbation theory in our DFT code with PBEsol+U, on the crystal as relaxed in PBEsol+U, with a U of 3.32 eV on Co, so the longitudinal modes and the highest frequency are less sure than the rest.", "The zone's boundary is listed only where a wave doubles the cell.", "The dispersion's lines are in the reciprocal axes of the conventional cell, and run from Γ up to the wave that doubles the primitive cell. A point with * is interpolated, which is least sure for the lowest branches, and can make a real mode imaginary. At ζ = 0 the longitudinal modes have their shift for that direction. The moments make some equivalent directions unlike. Each line is only one of those, and its indices don't say which.", "A negative frequency is an imaginary one.", "Wavevectors q are in the reciprocal axes of the conventional cell.", "The remaining notes are on the crystal's structure and ground state.", "In our tests on oxides, the gap in r²SCAN with a U missed measured ones by 0.5 eV on average, and was about as often too wide as too narrow.", "r²SCAN+U can choose the wrong magnetic order, or give one to a crystal that really has none.", "With a U, an order of the d orbitals can distort a crystal far more than it really does."], "caution": "Some of these results are doubtful; see the notes after them.", "structure": {"cell": {"a": 9.001, "b": 9.531, "c": 6.512, "beta": 95.2}, "sites": [["Sr", "4e", 0, 0.1171, 0.25], ["Sr", "8f", 0.1872, 0.4331, 0.3802], ["Co", "4c", 0.25, 0.25, 0], ["Co", "4e", 0, 0.7448, 0.25], ["O", "8f", 0.0609, 0.3431, 0.0254], ["O", "8f", 0.1255, 0.0937, 0.9061], ["O", "8f", 0.2225, 0.3124, 0.7173]], "relaxed_in": "r²SCAN+U (U = 2.3 eV on Co)", "starting_structure": "a calculated one from the Materials Project"}, "values": {"has_imaginary_modes": true, "most_imaginary_frequency_cm-1": -81, "most_imaginary_at": "q = (1, 0, 0)", "highest_frequency_cm-1": 625, "optical_frequencies_at_gamma_cm-1": [45, 111, 116, 124, 128, 129, 131, 134, 135, 142, 149, 170, 173, 175, 179, 183, 183, 200, 203, 207, 209, 210, 211, 224, 225, 239, 239, 255, 274, 280, 290, 292, 295, 300, 314, 317, 352, 393, 395, 397, 401, 409, 411, 414, 425, 432, 432, 436, 441, 496, 499, 505, 507, 509, 511, 520, 532, 542, 544, 545, 552, 586, 621], "frequencies_at_zone_boundary_cm-1": {"q = (1, 0, 0)": [-81, -34, 93, 102, 112, 116, 120, 121, 126, 133, 137, 140, 144, 159, 160, 164, 168, 170, 172, 177, 186, 200, 200, 210, 217, 220, 220, 222, 240, 248, 258, 262, 280, 289, 299, 308, 311, 314, 325, 351, 371, 397, 402, 402, 405, 408, 426, 430, 437, 442, 446, 457, 489, 491, 505, 510, 512, 521, 530, 535, 536, 552, 572, 586, 601, 625], "q = (1, 0, 1/2)": [43, 43, 114, 114, 117, 117, 130, 130, 141, 141, 144, 144, 146, 146, 156, 156, 162, 162, 182, 182, 198, 198, 202, 202, 206, 206, 213, 213, 228, 228, 250, 250, 272, 272, 310, 310, 324, 324, 361, 361, 370, 370, 404, 404, 411, 411, 429, 429, 431, 432, 438, 438, 490, 490, 500, 500, 511, 511, 551, 551, 564, 564, 576, 576, 605, 605], "q = (1/2, 1/2, 0)": [49, 49, 84, 85, 96, 106, 121, 122, 132, 135, 142, 145, 152, 155, 156, 163, 168, 169, 178, 179, 192, 194, 202, 206, 212, 215, 228, 232, 237, 238, 251, 254, 280, 282, 308, 310, 322, 326, 358, 359, 362, 368, 403, 408, 410, 413, 426, 428, 435, 439, 451, 452, 493, 502, 505, 506, 514, 515, 530, 533, 535, 538, 578, 586, 607, 607], "q = (1/2, 1/2, 1/2)": [52, 77, 93, 101, 110, 116, 119, 121, 123, 129, 129, 146, 149, 153, 156, 165, 169, 169, 176, 181, 196, 199, 204, 211, 214, 214, 221, 223, 239, 247, 250, 256, 281, 294, 297, 301, 304, 317, 326, 347, 375, 396, 398, 408, 408, 413, 421, 430, 435, 443, 444, 457, 486, 498, 501, 503, 516, 520, 529, 538, 549, 550, 576, 584, 597, 624], "q = (0, 0, 1/2)": [78, 78, 83, 83, 105, 105, 122, 122, 136, 136, 137, 137, 155, 155, 156, 156, 171, 171, 185, 185, 189, 189, 200, 200, 213, 213, 226, 226, 238, 238, 255, 255, 275, 275, 312, 312, 321, 321, 352, 352, 375, 375, 408, 408, 412, 412, 428, 428, 432, 432, 447, 447, 497, 497, 509, 509, 513, 513, 532, 532, 540, 540, 585, 585, 607, 607]}, "dispersion_cm-1": {"(ζ, 0, 0)": {"ζ = 0": [0, 0, 0, 45, 115, 116, 124, 128, 129, 132, 134, 136, 142, 152, 170, 173, 175, 179, 183, 183, 200, 203, 208, 210, 211, 216, 224, 225, 239, 239, 255, 274, 280, 292, 295, 296, 314, 316, 351, 363, 393, 395, 397, 401, 409, 411, 414, 425, 432, 435, 441, 467, 496, 505, 507, 508, 509, 520, 531, 532, 542, 544, 552, 566, 586, 621], "ζ = 1/2*": [-21, 53, 70, 79, 106, 120, 120, 121, 128, 131, 135, 146, 154, 160, 160, 165, 170, 172, 180, 189, 190, 196, 201, 206, 210, 213, 222, 225, 231, 242, 251, 257, 280, 281, 303, 309, 325, 335, 356, 357, 365, 368, 405, 407, 413, 419, 422, 428, 434, 439, 439, 463, 495, 498, 503, 513, 514, 517, 528, 534, 539, 550, 557, 585, 607, 608], "ζ = 1": [-81, -34, 93, 102, 112, 116, 120, 121, 126, 133, 137, 140, 144, 159, 160, 164, 168, 170, 172, 177, 186, 200, 200, 210, 217, 220, 220, 222, 240, 248, 258, 262, 280, 289, 299, 308, 311, 314, 325, 351, 371, 397, 402, 402, 405, 408, 426, 430, 437, 442, 446, 457, 489, 491, 505, 510, 512, 521, 530, 535, 536, 552, 572, 586, 601, 625]}, "(0, ζ, 0)": {"ζ = 0": [0, 0, 0, 45, 111, 116, 124, 128, 129, 131, 134, 135, 142, 149, 170, 173, 175, 179, 183, 183, 200, 207, 208, 209, 211, 213, 225, 239, 239, 255, 274, 279, 290, 292, 295, 296, 300, 314, 318, 352, 393, 397, 401, 401, 411, 411, 414, 425, 432, 432, 436, 459, 496, 499, 505, 507, 511, 512, 523, 532, 542, 545, 549, 586, 607, 621], "ζ = 1/2*": [-53, 54, 74, 77, 107, 110, 118, 124, 124, 134, 136, 146, 146, 147, 157, 163, 168, 176, 179, 181, 190, 202, 206, 209, 214, 216, 222, 230, 245, 251, 267, 274, 283, 292, 297, 306, 311, 313, 318, 352, 377, 397, 397, 403, 405, 415, 419, 425, 434, 438, 451, 452, 493, 494, 502, 505, 513, 522, 523, 531, 545, 548, 561, 585, 605, 622], "ζ = 1": [-81, -34, 93, 102, 112, 116, 120, 121, 126, 133, 137, 140, 144, 159, 160, 164, 168, 170, 172, 177, 186, 200, 200, 210, 217, 220, 220, 222, 240, 248, 258, 262, 280, 289, 299, 308, 311, 314, 325, 351, 371, 397, 402, 402, 405, 408, 426, 430, 437, 442, 446, 457, 489, 491, 505, 510, 512, 521, 530, 535, 536, 552, 572, 586, 601, 625]}, "(0, 0, ζ)": {"ζ = 0": [0, 0, 0, 45, 116, 119, 124, 128, 129, 132, 134, 138, 142, 152, 170, 173, 175, 179, 183, 183, 200, 203, 209, 210, 211, 224, 225, 234, 239, 239, 255, 274, 280, 292, 295, 295, 314, 315, 342, 352, 393, 395, 400, 401, 409, 411, 414, 425, 432, 432, 441, 459, 496, 500, 505, 507, 509, 520, 528, 532, 542, 544, 552, 586, 587, 621], "ζ = 1/4*": [40, 51, 61, 80, 106, 116, 119, 123, 128, 132, 135, 139, 150, 157, 160, 163, 175, 177, 179, 187, 197, 202, 207, 208, 212, 214, 228, 230, 238, 240, 244, 268, 274, 285, 302, 306, 318, 329, 336, 358, 375, 391, 404, 407, 409, 416, 422, 424, 431, 431, 445, 454, 499, 500, 500, 507, 511, 517, 529, 538, 540, 541, 566, 588, 593, 617], "ζ = 1/2": [78, 78, 83, 83, 105, 105, 122, 122, 136, 136, 137, 137, 155, 155, 156, 156, 171, 171, 185, 185, 189, 189, 200, 200, 213, 213, 226, 226, 238, 238, 255, 255, 275, 275, 312, 312, 321, 321, 352, 352, 375, 375, 408, 408, 412, 412, 428, 428, 432, 432, 447, 447, 497, 497, 509, 509, 513, 513, 532, 532, 540, 540, 585, 585, 607, 607]}}, "density_of_states": {"bin_width_cm-1": 40, "percent_of_modes": [1, 3, 6, 13, 10, 12, 5, 7, 4, 4, 12, 3, 9, 6, 4, 2], "percent_imaginary": 0.5}, "mean_frequency_cm-1": null, "zero_point_energy_meV_per_atom": null, "vibrational_entropy_J_per_K_mol_atoms": null, "isochoric_heat_capacity_J_per_K_mol_atoms": null}, "ground_state": {"method": "r²SCAN+U", "program": "our DFT code", "energy_above_hull_meV_per_atom": 0, "magnetic_order": "antiferromagnetic", "kind_of_order_is_decided_in_this_method": false}, "notes_on_the_results": {"notes": ["There are imaginary modes at 1 of the 8 wavevectors that were calculated. The lowest calculated mode is 81i cm⁻¹ at the zone-boundary point q = (1, 0, 0). It has 58% of its kinetic energy on O, 22% on Co and 21% on Sr. O moves furthest. So the crystal would distort at 0 K, unless zero-point motion prevents it. Heat can make such a structure stable, which harmonic phonons can't show.", "The optical frequencies at Γ are without the shift of the longitudinal modes, which takes none above the highest.", "The sums over the modes don't count as values, since they need every mode to be real. With every imaginary mode, which is 0.5% of all, taken as a real one of the same size, the sums over the zone give a mean frequency of 308 cm⁻¹, a zero-point energy of 57.3 meV per atom, and at 298 K an entropy of 21.8 and a heat capacity of 20.3 J/(K·mol of atoms). The lowest gap in the spectrum runs from 476 to 486 cm⁻¹.", "The forces are those of its calculated antiferromagnetic order at 0 K.", "Its d or f orbitals are ordered, and how its modes split depends on which of their states the search found.", "The remaining notes are on the crystal's structure and ground state.", "The crystal's relaxation began in space group R-3c with 22 atoms in the primitive cell, and didn't keep that symmetry."]}, "run_times": {"this_property": ["Our DFT code, r²SCAN+U single point, 313 runs (spin-polarised): from 93 s (44 atoms, 64 k-points) to 7.8 min (88 atoms, 32 k-points) on 16 vCPUs (AMD EPYC), summing to 22 h.", "Our DFT code, PBEsol+U single point, 2 runs (44 atoms, 20 k-points, spin-polarised): 18 to 24 s each on 16 vCPUs (AMD EPYC).", "Our DFT code, PBEsol+U search for the lowest filling of the orbitals (44 atoms, 6 k-points, spin-polarised, light settings): 11 min on 4 vCPUs (AMD EPYC).", "Our DFT code, PBEsol+U relaxation, 2 runs (44 atoms, spin-polarised): 94 s (72 k-points, 2 steps) and 1.9 min (20 k-points, 20 steps) on 16 vCPUs (AMD EPYC).", "Our DFT code, PBEsol+U single point with band energies, 3 runs (44 atoms, 72 k-points, spin-polarised): from 67 s (bands at 30 k-points) to 92 s (bands at 84 k-points) on 16 vCPUs (AMD EPYC), summing to 3.9 min.", "Our DFT code, PBEsol+U DFPT permittivity and Born charges with their ground state (44 atoms, 45 k-points, 96-point k-mesh for the field's response in a reduced basis, spin-polarised): 20 min on 32 vCPUs (AMD EPYC).", "phonopy, phonon spectrum and thermal properties from given force constants (22 atoms): 34 s on 4 vCPUs (Intel Xeon).", "phonopy, phonon density of states from given force constants (22 atoms): 10 s on 4 vCPUs (Intel Xeon).", "phonopy, phonon dispersion from given force constants (22 atoms): 2 s on 4 vCPUs (Intel Xeon).", "Together these used 362 vCPU-hours."]}}